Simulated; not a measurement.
{"formula": "Sr2NiZn3", "space_group": "Pmm2", "property": "barrier to an atom's migration", "of": {"atom": "Zn", "mechanism": "vacancy", "path": "the easiest"}, "method": {"name": "r²SCAN in a supercell, on paths from nudged elastic bands in the learned potential PET-MAD", "program": "The DFT code, with UPET 0.3.1 and ASE 3.30 for the paths", "known_error": "For vacancies in eight pure metals in our tests, plain r²SCAN missed measured barriers by 0.12 eV on average."}, "notes": ["The barrier is the least energy, above the lowest form of one isolated vacancy, at which the hops that were found join into an endless path. The energy to make the vacancy, its binding to other defects, and zero-point motion are left out.", "The supercell has 48 atoms and repeats every 11.4 Å, with the crystal's lattice held. The vacancy is neutral, since the crystal is a metal.", "The potential's own figures, the neighbours at the saddle and the size corrections come from structures that the learned potential PET-MAD relaxed and DFT didn't. The potential was trained on r²SCAN.", "For the vacancy and the saddle, DFT's energy is that of a structure which the potential relaxed and DFT didn't, since DFT's forces on it were already small. Only hops between Zn's own sites were tried, though in an alloy a path through another element's may be lower.", "Each energy has its own size correction, for the strain between the defect and its periodic copies, which the potential finds in a cell of 288 atoms.", "An element's sites are numbered in the order in which the structure lists them.", "The search follows a limited number of forms and hops, and can miss a lower path.", "Fixed settings of the search for hops, unless a run says otherwise: BFGS relaxes the defect's forms to 0.015 eV/Å or for 150 steps, whichever comes first. Each hop is first relaxed halfway along, in up to 5 of the roomiest ways past the atoms in between. Only hops that may bear on a barrier, and a few more, get a band, by one of those ways. Another way gets one only if its middle lies below that band's top, so a lower way can be missed. A band starts with 5 to 9 images between its ends, and has springs of 1 eV/Å² and the improved tangent. FIRE moves it to 0.3 eV/Å or for 25 steps, and then, with its top image climbing and looser limits for the others, to 0.04 eV/Å or for 80 steps. A band that passes a resting place is split there. A top image that hasn't settled is then moved on its own, by BFGS. A hop is given up if its ends relax to other places, if over 0.12 eV/Å is left on its top image, or if an atom jumps over 2.2 Å between images. In a larger cell BFGS relaxes each form and saddle to 0.01 eV/Å or for 110 steps, with a saddle kept from moving along its unstable mode, or along its band if none is found. It counts as lost there if its fastest atom's distance to one of its 4 nearest neighbours changes by over 0.3 Å. Any band still running 120 minutes into the search is stopped, and so is any relaxation at 180 minutes.", "Fixed settings of the denser bands in PET-MAD: up to 12 hops that still have no saddle, and may decide the easiest path or the barrier that was asked for, get such bands from two starts, and keep the lower. Those have 7 to 35 images between their ends, whatever number the run has set, and springs of 5 eV/Å². FIRE moves them whole for up to 250 steps, and only then do their top images climb, by BFGS. They are given up 220 minutes into the search, and in this potential the search's other two limits on time are 180 minutes longer than usual.", "Fixed settings of DFT's correction of a hop: it takes up to 10 quasi-Newton steps, which start from the potential's force constants and move no atom over 0.2 Å. They end once the next is predicted to change the energy by under 0.02 eV, or 0.06 after the last that is allowed, and that change is added. A saddle whose first forces reach 0.15 eV/Å (rms) is also tested by a step off it, if any step is left."], "values": {"barrier_eV": 0.7, "path_crosses_the_crystal": "along b", "hops_calculated_in_DFT": [{"between": "Zn3 and Zn1", "length_Å": 2.55, "direction": "in the bc plane", "saddle_above_the_lowest_form_eV": 0.7}], "neighbours_of_the_moving_atom": {"at_the_limiting_saddle": "3 Zn at 3.16 to 3.21 Å and 4 Sr at 3.25 Å", "nearest_other_atom_there": "Ni at 3.51 Å", "nearest_Zn_there_had_they_not_moved": "3.26 to 3.36 Å", "nearest_Zn_when_it_is_on_its_lattice_site": "2 at 2.55 Å"}, "size_correction_in_the_barrier_eV": 0.0, "by_the_learned_potential_alone": {"barrier_eV": 0.72, "energies_along_the_limiting_hop_without_size_correction_eV": [0.0, 0.16, 0.54, 0.72, 0.63, 0.47, 0.35], "limiting_hop_bows_by_Å": 0.0}}, "structure": {"cell": {"a": 4.434, "b": 4.318, "c": 7.459}, "sites": [["Sr", "1a", 0, 0, 0], ["Sr", "1b", 0, 0.5, 0.4781], ["Ni", "1c", 0.5, 0, 0.3156], ["Zn", "1c", 0.5, 0, 0.6377], ["Zn", "1d", 0.5, 0.5, 0.167], ["Zn", "1d", 0.5, 0.5, 0.8208]], "relaxed_in": "r²SCAN", "starting_structure": "a calculated one from the Alexandria database"}, "ground_state": {"method": "r²SCAN", "program": "dft", "energy_above_hull_meV_per_atom": 59, "magnetic_order": "none"}, "notes_on_the_results": {"notes": ["As the potential relaxes it, without DFT, the vacancy is lowest at Zn3. It is 0.35 eV higher at Zn1 and 0.55 eV higher at Zn2.", "On the potential's vacancy and saddle, r²SCAN found forces of 0.03 eV/Å (rms), for which the change from relaxing, under 0.02 eV, was only estimated.", "Of 17 candidate hops, the potential has a finished band for 15. With no correction for the cell's size, it has the limiting hop's top at 0.72 eV. The lowest hops that this calculation left to the potential are one from Zn3 to Zn2, of 2.58 Å along c, with its top at 0.94 eV; one from Zn3 to Zn3, of 4.32 Å along b, at 1.19 eV; one from Zn3 to Zn3, of 4.43 Å along a, at 1.54 eV. Those with no finished band include one from Zn1 to Zn1, of 6.19 Å along ⟨110⟩, whose roughly relaxed middle lies at 2.27 eV.", "No barrier is given for all three directions, since the lowest path that was found between Zn's own sites needs a hop of 6.19 Å, while Ni's lie 2.40 Å from them, so that a cycle of jumps through those, which isn't tried, may be lower.", "In the supercell the potential has 0.72 eV for the saddle that limits its own easiest path, and on the same structures, with no atom moved, a second potential, PET-OMat, has 0.56 eV."]}, "run_times": {"this_property": ["The learned potential PET-MAD, relaxations and nudged elastic bands for a vacancy's hops, then single points of the smaller cell in PET-OMat (47 atoms, at least 15 paths, minima and saddles relaxed again with 287 atoms): 11 min on 16 vCPUs (AMD EPYC).", "The learned potential PET-MAD, finite-difference Hessian to precondition DFT's steps, 2 runs (47 atoms): 46 s each on 4 vCPUs (AMD EPYC).", "r²SCAN single point, 2 runs (47 atoms, 4×4×4 k-mesh): 58 s to 1.8 min each on 16 vCPUs.", "Together these used 3.7 vCPU-hours."]}}